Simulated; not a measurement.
{"formula": "Ce4PSe3", "space_group": "Cmmm", "property": "band gap", "method": {"name": "HSE06, without phonons or spin–orbit coupling", "program": "dft", "known_error": "In our tests HSE06 left no gap in two magnets that are measured to have one of about 1 eV or more."}, "notes": ["The calculation keeps the crystal's symmetry, so it could miss a gap that needs orbitals or charges to order, or atoms to pair.", "The remaining notes are on the crystal's structure and ground state.", "r²SCAN leaves the 4f electron of trivalent Ce at the Fermi level, which can make an insulator a metal. A partly filled 4f shell has several states in r²SCAN, and a calculation can end in one that is up to 0.1 eV per atom above the lowest.", "r²SCAN+rVV10 can give a metal moments that are too large, or that the real one lacks, and can choose the wrong order."], "structure": {"cell": {"a": 8.501, "b": 11.98, "c": 4.222}, "sites": [["Ce", "4g", 0.2633, 0, 0], ["Ce", "4j", 0, 0.2574, 0.5], ["P", "2c", 0.5, 0, 0.5], ["Se", "2d", 0, 0, 0.5], ["Se", "4e", 0.25, 0.25, 0]], "relaxed_in": "r²SCAN+rVV10", "starting_structure": "a calculated one from the Open Quantum Materials Database"}, "values": {"band_gap_eV": 0.0}, "ground_state": {"method": "r²SCAN+rVV10", "program": "dft", "energy_above_hull_meV_per_atom": 0, "band_gap_eV": 0.0, "magnetic_order": "antiferromagnetic"}, "run_times": {"this_property": ["HSE06 single point with band energies (16 atoms, 48 k-points, bands at 8 k-points, spin-polarised): 84 min on 32 vCPUs (Intel Xeon).", "PBEsol+U single point, stopped by an error (16 atoms, 8 k-points, spin-polarised): 4.3 min on 16 vCPUs (Intel Xeon).", "PBEsol+U single point, 2 runs (16 atoms, 8 k-points, spin-polarised): 2.1 to 3.2 min each on 4 vCPUs (Intel Xeon).", "PBEsol+U search for the lowest filling of the orbitals (16 atoms, 8 k-points, spin-polarised, light settings): 4.2 min on 4 vCPUs (Intel Xeon).", "HSE06 single point with band energies, with its SCF unconverged, 2 runs (16 atoms, 48 k-points, bands at 8 k-points, spin-polarised): 12 to 19 min each on 32 vCPUs (Intel Xeon).", "Together these used 63 vCPU-hours."]}}